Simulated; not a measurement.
{"formula": "C32H16Cl2N8Sn", "space_group": "P-1", "property": "band gap", "method": {"name": "HSE06, without phonons or spin–orbit coupling, but for the values that name the coupling", "program": "dft", "known_error": ""}, "notes": ["The change that spin–orbit coupling makes to the gap is from HSE06 made self-consistent with it.", "Coordinates of k are in the reciprocal axes of the conventional cell."], "values": {"band_gap_eV": 1.3, "gap_type": "indirect", "valence_top_at": "Γ", "conduction_bottom_at": "zone-boundary point k = (0.5, 0, 0.5)", "least_direct_gap_eV": 1.34, "least_direct_gap_at": "Γ", "band_gap_with_spin_orbit_eV": 1.3, "least_direct_gap_with_spin_orbit_eV": 1.34}, "structure": {"cell": {"a": 7.098, "b": 8.571, "c": 11.047, "alpha": 74.28, "beta": 79.37, "gamma": 84.19}, "sites": [["Sn", "1a", 0, 0, 0], ["C", "2i", 0.0001, 0.2161, 0.1772], ["C", "2i", 0.0312, 0.6739, 0.6232], ["C", "2i", 0.064, 0.7806, 0.6909], ["C", "2i", 0.1082, 0.7078, 0.4943], ["C", "2i", 0.1751, 0.9168, 0.6313], ["C", "2i", 0.1792, 0.003, 0.7273], ["C", "2i", 0.1844, 0.3156, 0.9726], ["C", "2i", 0.2183, 0.8428, 0.435], ["C", "2i", 0.2539, 0.9484, 0.5029], ["C", "2i", 0.2597, 0.2269, 0.7923], ["C", "2i", 0.3085, 0.4321, 0.8802], ["C", "2i", 0.3558, 0.376, 0.769], ["C", "2i", 0.3799, 0.5744, 0.886], ["C", "2i", 0.4535, 0.3976, 0.3316], ["C", "2i", 0.4763, 0.4594, 0.6631], ["C", "2i", 0.4992, 0.6589, 0.7786], ["N", "2i", 0.0752, 0.917, 0.8383], ["N", "2i", 0.1123, 0.3219, 0.091], ["N", "2i", 0.161, 0.198, 0.9143], ["N", "2i", 0.2653, 0.1402, 0.7083], ["H", "2i", 0.0527, 0.4309, 0.3291], ["H", "2i", 0.0838, 0.6287, 0.4375], ["H", "2i", 0.276, 0.8644, 0.3342], ["H", "2i", 0.3398, 0.0524, 0.4574], ["H", "2i", 0.3433, 0.6189, 0.9708], ["H", "2i", 0.3611, 0.3287, 0.4143], ["H", "2i", 0.4434, 0.2295, 0.2191], ["H", "2i", 0.4855, 0.5881, 0.4199], ["Cl", "2i", 0.2799, 0.8515, 0.0897]], "relaxed_in": "r²SCAN+rVV10", "starting_structure": "a measured one from the Crystallography Open Database"}, "ground_state": {"method": "r²SCAN+rVV10", "program": "dft", "energy_above_hull_meV_per_atom": 215, "band_gap_eV": 1.07, "band_gap_with_spin_orbit_eV": 1.07, "magnetic_order": "none"}, "notes_on_the_results": {"notes": ["The remaining notes are on the crystal's structure and ground state.", "Its volume ends 5% smaller than in the measured structure from which it began. The calculation leaves out thermal and zero-point expansion."]}, "run_times": {"this_property": ["HSE06 single point with band energies (59 atoms, 18 k-points, bands at 7 k-points): 61 s on 32 vCPUs (Intel Xeon).", "HSE06 single point with band energies (59 atoms, 8 k-points, bands at 1 k-point): 28 s on 16 vCPUs (Intel Xeon).", "HSE06+SOC single point with band energies (59 atoms, 8 k-points, bands at 1 k-point): 2.0 min on 32 vCPUs (Intel Xeon).", "Together these used 1.7 vCPU-hours."]}}